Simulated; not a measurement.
{"formula": "Hf7Co2As2", "space_group": "Imm2", "property": "orbital make-up of the electronic states", "method": {"name": "r²SCAN, with Löwdin's projections of the states", "program": "our DFT code", "known_error": "In our tests on 61 crystals, our DFT code and VASP agreed within 0.05 eV on a centre and 1 point on a share nine times in ten, but another choice of orbitals often changes a share by 10 to 60% of itself, and typically moves a centre by 0.1 eV, or by 0.3 for an early metal's d and 0.7 for a metal's p."}, "notes": ["Our DFT code projects the states on free atoms' orbitals, made orthogonal by Löwdin's method, and our own script averages over energy, so counts and shares are approximate.", "A shell's centre is the mean energy of the middle 80% of its filled states, over all its element's atoms, and its marks are the means around their 10% and 90% points. Its count includes its share of the bonds, so a formally empty shell has one too.", "Energies are from the Fermi level, and states are counted down to −12 eV, or −17 for Hf 5d, As 4s and As 4p. A shell may have gaps between its marks, so its centre is a mean and needn't be a level. Weight in a distant band can pull a mark far out, and the centre too.", "Densities of states are of both spins, and are converged to about 5%, except beside narrow peaks and in dips. Those at the Fermi level are averaged over about 0.1 eV, so beside a steep edge they take in its tail.", "The rest of the states lies in shells that aren't named, such as most elements' outer s, or in no orbital, as between the atoms. Most metals' empty p shells aren't projected on, so their neighbours' counts and shares take in part of that weight.", "These states are calculated without spin–orbit coupling, which would split Hf 5d.", "The remaining notes are on the crystal's structure and ground state.", "r²SCAN puts the magnetic metals Cr, Fe and Co too low in energy beside many of their compounds, so one that has been made can seem unstable, most of all where that element is among its competing phases."], "values": {"filled_shells": {"Hf 5d": {"electrons_per_atom": 3.0, "centre_eV": -2.2, "lower_mark_eV": -5.1, "upper_mark_eV": -0.5}, "Co 3d": {"electrons_per_atom": 7.8, "centre_eV": -2.18, "lower_mark_eV": -3.0, "upper_mark_eV": -1.1}, "As 4s": {"electrons_per_atom": 1.5, "centre_eV": -11.89, "lower_mark_eV": -12.6, "upper_mark_eV": -8.4}, "As 4p": {"electrons_per_atom": 3.8, "centre_eV": -3.87, "lower_mark_eV": -5.8, "upper_mark_eV": -1.5}}, "states_at_the_fermi_level_per_eV_per_atom": 0.67, "mean_states_per_eV_per_atom_in_ranges_from_the_fermi_level": {"−1.5 to 0 eV": 0.76, "−0.3 to 0 eV": 0.55, "0 to 0.3 eV": 0.83, "0 to 1.5 eV": 0.76}, "shares_at_the_fermi_level_percent": {"Hf 5d": 72, "Co 3d": 18, "As 4p": 2, "the rest": 8}, "states_at_the_fermi_level_per_eV_per_atom_of_its_element": {"Hf 5d": 0.76, "Co 3d": 0.65, "As 4s": 0.013, "As 4p": 0.076}}, "structure": {"cell": {"a": 3.508, "b": 13.734, "c": 8.587}, "sites": [["Hf", "2a", 0, 0, 0], ["Hf", "4d", 0, 0.1256, 0.4123], ["Hf", "4d", 0, 0.3168, 0.622], ["Hf", "4d", 0, 0.3588, 0.2613], ["Co", "4d", 0, 0.2384, 0.9298], ["As", "2a", 0, 0, 0.6621], ["As", "2b", 0, 0.5, 0.7556]], "relaxed_in": "r²SCAN", "starting_structure": "a calculated one from the Alexandria database"}, "ground_state": {"method": "r²SCAN", "program": "our DFT code", "energy_above_hull_meV_per_atom": 46, "magnetic_order": "none"}, "notes_on_the_results": {"notes": ["Within 1.5 eV of the Fermi level the density of states, per eV and atom and averaged over about 0.1 eV, is highest (1.09) at −0.90 eV. Within 1.5 eV of the Fermi level it is lowest (0.53) at −0.15 eV."]}, "run_times": {"this_property": ["Our DFT code, r²SCAN single point with density of states (11 atoms, 11×11×11 k-mesh, 20×20×20 k-mesh for the density of states): 5.4 min on 16 vCPUs (AMD EPYC)."]}}